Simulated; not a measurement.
{"material": "amorphous SiO₂/largely crystalline HfO₂ with an oxide layer of 75% Ac and 25% Ce", "family": "dipole layers between amorphous silica and largely crystalline hafnia", "design": {"dopant": "Ac", "codopant": "Ce", "share": 25}, "added_cations_1e14_per_cm2": {"Ac": 5.44, "Ce": 1.81}, "method": "Learned potentials made this structure. NEP89 quenched the two films, and PET-MAD relaxed them, and then, with every mass set to 25 u, melted the middle of the stack at 5000 K, held it at 3200 K for 4.5 ps, cooled it to 1400 K in 9 ps and then to 100 K, and relaxed it. r²SCAN at 500 eV (PAW, Γ point, dipole correction) then relaxed it for up to 12 steps, towards 0.12 eV/Å. Atoms tagged 0 stayed where the potentials put them, and those tagged 2 moved as one body. The undoped stacks' and crystalline oxides' values were calculated beforehand in the DFT code, with the same PAW files. A threshold shift is the vacuum step of a blank, which is the same stack with a layer of HfO₂, less this stack's.", "check_against_measurements": "This method missed its check: for six elements, differences between mean shifts were 0.32 V off, where 0.25 was allowed and predicting no change gives 0.44. That supports a large change's direction, and not its size. The other quantities are unchecked. No measured shift was compared for Ac. No measured shift was compared for Ce.", "limits": "There is no silicon channel, gate metal or fixed charge, and the layer was put at the interface by hand. The potentials have no explicit long-range electrostatics. PET-MAD's energies favour large dipoles more than r²SCAN's do, so it probably exaggerates differences between layers. The slab's free faces can set its gap. The melt's height is fixed by an assumed volume for each oxide, which the added thickness mostly repeats.", "note": "This is one small glass. Its step scatters from glass to glass by 0.6 to 1.2 V, depending on the layer, so only the mean of many is a prediction. A state's shares are as the DFT code divides it among the atoms, and another division would give other shares.", "zero_of_the_shifts": "The blank only adds HfO₂ to HfO₂, which should shift nothing, yet its vacuum step lies 0.26 ± 0.05 V from that of the stack with no layer, for an unknown cause. So the zero of these shifts is unsure by about that much, and those from the blank were mostly more negative than the measured ones.", "threshold_shift_of_all_cells_V": {"mean": -0.518, "standard_error": 0.067, "cells": 126, "mean_from_the_stack_with_no_layer": -0.249}, "r2SCAN": {"vacuum_step_hafnia_less_silica_eV": -0.379, "slab_gap_eV": 0.724, "highest_filled_state_shares": {"Si": 0.0, "O": 0.94, "Hf": 0.05, "Ac": 0.0, "Ce": 0.0}, "lowest_empty_state_shares": {"Si": 0.0, "O": 0.04, "Hf": 0.0, "Ac": 0.0, "Ce": 0.95}, "threshold_shift_V": -0.242, "largest_force_left_eV_per_angstrom": 0.169, "dopants": {"Ac": {"effective_coordination_number": 5.54, "oxygen_bond_angstrom": 2.549, "share_of_its_oxygens_on_Si": 0.68, "share_of_its_oxygens_on_Hf": 0.4}, "Ce": {"effective_coordination_number": 4.94, "oxygen_bond_angstrom": 2.276, "share_of_its_oxygens_on_Si": 0.4, "share_of_its_oxygens_on_Hf": 0.7}}, "Si_O_Si_bridges": 38, "oxygens_on_one_Si": 21, "O_O_bonds": 0}, "structure_from_the_learned_potentials": {"cell_angstrom": [10.5, 10.5, 30.0], "elements": "Si O O Si Si O O O O Si O O O Si O Si O Si O O O O Si O Si Si Si Si O O Si O O O Si Si Si Si O O O O Si O O O Si O O O O O O O O Si O O O O O O O O O Si O Si O Si O Si O O O Hf O O Hf O Hf Hf Hf O O Hf Hf O Hf O O O Hf O Hf O O O O O Hf Hf O O Hf O Hf O O O O O O Hf Hf O O Hf O O O O O Hf O Hf O O O Hf O Hf O O O Hf Hf O O Hf O O O O O Ac O O O Ac Ce Ac Ac O O Ac O O O Ac O O O O Ce", "tags": "011110101110101011011100011100110011010010000101001111111101111000100001212211212121211222211211112122212211112111122122121122222212211212112121111111111111111111111", "positions_angstrom": [[6.169, 8.598, 8.547], [0.661, 10.145, 11.606], [9.664, 3.172, 9.687], [9.609, 9.932, 11.087], [9.369, 4.528, 15.618], [3.147, 6.063, 6.787], [2.654, 4.972, 10.791], [7.966, 6.501, 6.044], [5.16, 8.196, 9.728], [7.12, 8.257, 15.356], [9.674, 2.962, 14.918], [3.481, 0.656, 8.207], [7.768, 4.095, 15.967], [1.668, 5.991, 7.478], [7.062, 7.664, 13.808], [1.436, 3.488, 6.178], [0.788, 9.468, 14.199], [1.305, 0.008, 13.112], [7.749, 8.847, 8.738], [5.338, 8.924, 12.3], [5.139, 0.872, 10.254], [1.646, 7.353, 11.442], [9.06, 3.06, 6.524], [9.16, 4.525, 7.168], [2.323, 1.757, 8.395], [9.402, 4.114, 10.972], [6.498, 5.45, 10.861], [1.502, 6.068, 10.514], [2.502, 4.258, 5.165], [5.231, 5.897, 5.387], [8.475, 7.613, 9.487], [7.816, 4.48, 11.143], [0.892, 1.212, 8.916], [1.892, 6.64, 8.957], [5.593, 7.496, 13.093], [0.027, 2.922, 13.564], [6.396, 6.218, 6.531], [1.689, 4.988, 14.751], [6.425, 4.864, 7.468], [9.197, 1.808, 7.557], [9.32, 5.5, 14.327], [5.918, 7.503, 7.387], [6.14, 3.351, 6.891], [2.119, 2.193, 6.842], [5.834, 2.175, 7.961], [3.088, 2.868, 9.378], [3.899, 4.96, 5.815], [3.91, 2.991, 11.97], [10.445, 3.09, 5.584], [4.702, 3.563, 6.142], [3.944, 0.576, 18.669], [5.855, 2.023, 14.024], [10.474, 5.376, 10.824], [9.666, 3.107, 12.219], [5.267, 4.514, 10.243], [3.772, 3.813, 10.577], [5.8, 6.188, 12.114], [9.198, 0.552, 9.969], [7.493, 2.953, 6.009], [2.456, 10.43, 16.467], [7.321, 6.653, 10.093], [9.491, 8.356, 10.545], [9.24, 5.579, 17.042], [9.209, 6.753, 8.375], [0.376, 6.528, 6.557], [5.028, 0.92, 8.626], [6.023, 9.402, 15.654], [9.854, 1.72, 9.04], [5.696, 10.062, 8.126], [9.309, 6.097, 6.927], [1.32, 4.409, 7.538], [2.513, 0.664, 17.898], [7.427, 10.166, 23.017], [5.263, 6.369, 20.594], [2.174, 2.43, 24.783], [5.678, 3.802, 23.307], [6.536, 1.316, 19.881], [0.824, 7.909, 16.74], [3.929, 6.385, 24.41], [8.644, 9.33, 18.337], [2.177, 3.8, 23.31], [9.001, 7.969, 19.746], [9.177, 9.052, 23.31], [9.501, 9.274, 21.131], [5.68, 5.24, 24.834], [8.296, 2.419, 19.798], [0.908, 2.746, 19.542], [7.426, 7.64, 22.826], [0.429, 6.387, 24.41], [0.424, 7.639, 22.826], [9.177, 7.682, 24.783], [2.588, 6.47, 20.63], [7.205, 5.474, 17.488], [5.679, 10.49, 24.833], [0.689, 6.143, 17.615], [5.683, 3.904, 21.259], [7.354, 4.184, 19.111], [7.146, 1.313, 16.992], [2.174, 7.68, 24.785], [5.498, 4.366, 16.997], [2.176, 9.051, 23.311], [7.429, 6.387, 24.409], [3.922, 7.639, 22.827], [1.228, 4.021, 13.496], [0.427, 1.138, 24.408], [0.427, 10.165, 23.02], [0.672, 5.842, 20.935], [1.957, 4.077, 21.228], [0.612, 4.757, 19.232], [8.833, 3.819, 21.157], [0.423, 2.388, 22.824], [3.092, 4.265, 15.136], [10.03, 1.475, 20.532], [0.765, 10.407, 20.731], [7.321, 5.352, 20.768], [9.177, 10.49, 24.833], [3.921, 2.388, 22.824], [3.564, 3.883, 17.247], [0.429, 4.916, 23.02], [2.178, 10.489, 24.834], [1.196, 10.488, 18.703], [5.675, 2.432, 24.779], [2.292, 9.131, 21.167], [3.914, 4.862, 20.754], [2.18, 5.239, 24.835], [3.928, 1.138, 24.408], [9.174, 2.432, 24.779], [3.928, 4.915, 23.02], [5.675, 7.681, 24.781], [9.178, 3.802, 23.308], [2.057, 2.284, 17.822], [7.428, 1.138, 24.406], [3.927, 10.164, 23.02], [5.291, 9.46, 20.969], [3.823, 3.661, 19.22], [5.677, 9.052, 23.309], [3.98, 8.033, 20.387], [7.423, 2.391, 22.823], [2.658, 5.724, 17.355], [6.316, 2.629, 15.935], [9.178, 5.24, 24.833], [9.703, 2.58, 18.409], [7.428, 4.917, 23.018], [7.444, 6.766, 19.167], [6.748, 7.092, 16.431], [10.026, 7.48, 13.502], [4.181, 8.276, 18.458], [2.189, 1.422, 20.632], [4.292, 2.244, 16.124], [3.258, 8.029, 16.034], [3.561, 2.272, 13.972], [3.376, 9.021, 10.827], [10.206, 10.057, 16.623], [2.908, 0.109, 12.907], [8.685, 8.698, 15.373], [6.443, 0.534, 12.21], [0.86, 1.522, 13.551], [9.142, 6.324, 21.084], [1.638, 6.534, 14.427], [6.206, 9.902, 18.093], [4.404, 7.29, 14.109], [8.608, 10.053, 12.314], [0.308, 7.283, 19.34], [0.624, 4.657, 15.991], [4.534, 1.224, 20.735]]}, "structure_after_r2SCAN": {"cell_angstrom": [10.5, 10.5, 30.0], "elements": "Si O O Si Si O O O O Si O O O Si O Si O Si O O O O Si O Si Si Si Si O O Si O O O Si Si Si Si O O O O Si O O O Si O O O O O O O O Si O O O O O O O O O Si O Si O Si O Si O O O Hf O O Hf O Hf Hf Hf O O Hf Hf O Hf O O O Hf O Hf O O O O O Hf Hf O O Hf O Hf O O O O O O Hf Hf O O Hf O O O O O Hf O Hf O O O Hf O Hf O O O Hf Hf O O Hf O O O O O Ac O O O Ac Ce Ac Ac O O Ac O O O Ac O O O O Ce", "tags": "011110101110101011011100011100110011010010000101001111111101111000100001212211212121211222211211112122212211112111122122121122222212211212112121111111111111111111111", "positions_angstrom": [[6.169, 8.598, 8.547], [0.63, 10.204, 11.53], [9.727, 3.188, 9.648], [9.554, 9.992, 11.052], [9.522, 4.749, 15.409], [3.147, 6.063, 6.787], [2.665, 5.0, 10.769], [7.966, 6.501, 6.044], [5.219, 8.166, 9.749], [7.263, 8.578, 14.987], [9.784, 3.091, 14.897], [3.481, 0.656, 8.207], [7.884, 4.464, 15.691], [1.668, 5.991, 7.478], [7.111, 7.763, 13.547], [1.436, 3.488, 6.178], [1.106, 9.487, 14.041], [1.4, 0.117, 12.959], [7.749, 8.847, 8.738], [4.905, 8.585, 12.403], [5.106, 0.808, 10.255], [1.617, 7.394, 11.382], [9.06, 3.06, 6.524], [9.16, 4.525, 7.168], [2.323, 1.757, 8.395], [9.434, 4.118, 10.932], [6.52, 5.379, 10.836], [1.5, 6.075, 10.503], [2.502, 4.258, 5.165], [5.231, 5.897, 5.387], [8.466, 7.612, 9.496], [7.84, 4.414, 11.048], [0.892, 1.212, 8.916], [1.892, 6.64, 8.957], [5.57, 7.265, 13.136], [0.093, 2.985, 13.516], [6.396, 6.218, 6.531], [1.807, 5.112, 14.548], [6.425, 4.864, 7.468], [9.197, 1.808, 7.557], [9.562, 5.521, 13.986], [5.918, 7.503, 7.387], [6.14, 3.351, 6.891], [2.119, 2.193, 6.842], [5.834, 2.175, 7.961], [3.078, 2.878, 9.368], [3.899, 4.96, 5.815], [3.872, 3.044, 11.973], [10.445, 3.09, 5.584], [4.702, 3.563, 6.142], [4.083, 0.954, 18.3], [5.816, 2.227, 13.877], [10.478, 5.399, 10.783], [9.741, 3.126, 12.171], [5.264, 4.498, 10.176], [3.77, 3.826, 10.562], [5.843, 5.982, 12.16], [9.158, 0.554, 9.9], [7.493, 2.953, 6.009], [2.589, 11.058, 16.003], [7.345, 6.638, 10.139], [9.467, 8.39, 10.55], [9.373, 5.961, 16.694], [9.209, 6.753, 8.375], [0.376, 6.528, 6.557], [5.028, 0.92, 8.626], [6.192, 9.81, 14.973], [9.854, 1.72, 9.04], [5.696, 10.062, 8.126], [9.309, 6.097, 6.927], [1.32, 4.409, 7.538], [2.659, 1.129, 17.517], [7.648, 10.575, 22.674], [5.443, 6.798, 20.228], [2.394, 2.839, 24.44], [5.899, 4.211, 22.964], [6.668, 1.73, 19.495], [0.931, 8.242, 16.454], [4.15, 6.794, 24.067], [8.818, 9.726, 18.028], [2.398, 4.209, 22.966], [9.198, 8.367, 19.424], [9.398, 9.461, 22.967], [9.706, 9.673, 20.805], [5.901, 5.649, 24.49], [8.469, 2.828, 19.478], [1.054, 3.172, 19.278], [7.647, 8.049, 22.483], [0.65, 6.796, 24.067], [0.645, 8.048, 22.482], [9.398, 8.09, 24.44], [2.779, 6.875, 20.315], [7.353, 5.91, 17.177], [5.9, 10.899, 24.49], [0.819, 6.495, 17.317], [5.916, 4.352, 20.934], [7.56, 4.606, 18.784], [7.334, 1.615, 16.603], [2.395, 8.089, 24.442], [5.679, 4.782, 16.737], [2.397, 9.46, 22.968], [7.65, 6.796, 24.066], [4.143, 8.048, 22.484], [1.383, 3.976, 13.414], [0.648, 1.546, 24.064], [0.648, 10.573, 22.676], [0.858, 6.265, 20.633], [2.168, 4.478, 20.892], [0.75, 5.17, 18.955], [9.07, 4.22, 20.814], [0.644, 2.797, 22.48], [3.217, 4.417, 14.957], [10.202, 1.846, 20.196], [0.95, 10.774, 20.345], [7.528, 5.77, 20.439], [9.398, 10.899, 24.49], [4.142, 2.797, 22.481], [3.774, 4.303, 17.035], [0.65, 5.325, 22.677], [2.399, 10.898, 24.491], [1.382, 10.88, 18.307], [5.896, 2.84, 24.436], [2.503, 9.558, 20.822], [4.127, 5.285, 20.457], [2.401, 5.648, 24.492], [4.149, 1.546, 24.065], [9.395, 2.84, 24.436], [4.148, 5.324, 22.677], [5.896, 8.09, 24.438], [9.398, 4.211, 22.964], [2.222, 2.744, 17.582], [7.649, 1.547, 24.063], [4.148, 10.573, 22.677], [5.453, 9.891, 20.54], [4.071, 3.998, 18.988], [5.898, 9.461, 22.966], [4.134, 8.435, 20.011], [7.644, 2.8, 22.48], [2.789, 6.092, 17.064], [6.466, 2.984, 15.666], [9.399, 5.649, 24.49], [9.857, 3.025, 18.103], [7.649, 5.326, 22.674], [7.635, 7.171, 18.868], [6.914, 7.687, 16.307], [10.159, 7.622, 13.257], [4.291, 8.668, 18.085], [2.368, 1.807, 20.301], [4.495, 2.581, 16.043], [3.283, 8.328, 15.647], [3.599, 2.389, 13.999], [3.322, 9.078, 10.626], [10.309, 10.475, 16.234], [2.975, 0.333, 12.678], [8.819, 9.008, 14.988], [6.25, 0.19, 12.485], [0.795, 1.51, 13.558], [9.335, 6.744, 20.789], [1.806, 6.638, 14.161], [6.367, 10.181, 17.726], [4.738, 6.912, 14.421], [8.575, 10.135, 12.281], [0.501, 7.69, 19.039], [0.762, 4.869, 15.817], [4.678, 1.609, 20.334]]}, "run_times": ["melt and quench of 2 cells with the learned potential PET-MAD, 64 runs (165 atoms): 2,107 to 7,137 s each on 4 vCPUs (AMD EPYC, Intel Xeon).", "r²SCAN relaxation, 128 runs (165 atoms): 450 to 18,720 s each on 16 vCPUs (AMD EPYC, Intel Xeon).", "HSE06 single point, 4 runs (165 atoms): 809 to 3,202 s each on 16 vCPUs (AMD EPYC, Intel Xeon)."]}